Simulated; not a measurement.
{"formula": "ZnTe", "space_group": "F-43m", "property": "an insulator's quasiparticle gap, as photoemission measures it", "method": {"name": "G₀W₀, starting from the crystal as relaxed in r²SCAN+rVV10", "program": "dft", "settings": {"start": "r²SCAN"}, "as_run": ["G₀W₀ from r²SCAN, by the DFT code, on the structure that r²SCAN+rVV10 relaxed in the DFT code, with the screening's full dependence on frequency and without spin–orbit coupling or phonons."], "by_quantity": ["band gap, least direct gap: G₀W₀ from r²SCAN"], "in_general": "One step of many-body perturbation theory corrects a starting functional's band edges for screened exchange and correlation. Excitons, phonons and spin–orbit coupling, which usually lower absorption edges, are left out. Started from r²SCAN it averaged 0.1 eV above 24 simple solids' measured gaps, and started from HSE06 0.3, scattering by 0.2. From r²SCAN, shallow filled d levels left gaps too narrow, by 1.4 eV in CuCl and 0.5 in ZnO, probably partly because our basis is incomplete. The DFT code calculates the quasiparticle levels. Our own scripts extrapolate them in plane waves and k-points, interpolate the corrections onto the crystal's denser bands, and for heavy atoms may estimate spin–orbit coupling from its effect in r²SCAN."}, "notes": ["G₀W₀ from r²SCAN, by the DFT code, on the structure that r²SCAN+rVV10 relaxed in the DFT code, with the screening's full dependence on frequency and without spin–orbit coupling or phonons."], "values": {"band_gap_by_G₀W₀_from_r²SCAN_in_eV": 2.64, "least_direct_gap_by_G₀W₀_from_r²SCAN_in_eV": 2.64, "excess_of_the_least_direct_gap_over_the_band_gap_by_G₀W₀_from_r²SCAN_in_eV": 0}, "structure": {"cell": {"a": 6.082}, "sites": [["Zn", "4a", 0, 0, 0], ["Te", "4c", 0.25, 0.25, 0.25]], "relaxed_in": "r²SCAN+rVV10", "starting_structure": "a measured one from the Crystallography Open Database"}, "notes_on_the_results": {"notes": ["Band gap by G₀W₀: 2.64 eV, direct, at Γ.", "In r²SCAN without rVV10, G₀W₀'s two edge states lie 1.87 eV apart. With bare exact exchange in place of r²SCAN's exchange and correlation they would lie 8.0 eV apart, so screening takes back 5.3 eV. The quasiparticles' weights Z are 0.78 at the top and 0.80 at the bottom.", "Convergence: 128 k-points, with the screening and the empty bands cut off at 100 eV, give an unconverged 2.58 eV. Extrapolating the mesh, from 64 and 128 points, changes that by +0.05 eV. Extrapolating the basis, by runs with harder PAW files and cutoffs of up to 600 eV on a coarser mesh, changes it by +0.01 eV. The numerical error is about ±0.08 eV, mostly from the basis.", "Spin–orbit coupling narrows r²SCAN's gap by 0.27 eV, and with its effect on each edge G₀W₀ would give about 2.37 eV."], "on_the_method": {"caveats": ["The numerical error is about ±0.08 eV, mostly from the basis."], "uncertainty_of_the_calculation": {"band gap": "0.08 eV"}}}, "run_times": {"this_calculation": ["G₀W₀@r²SCAN quasiparticle energies with their ground state, 6 runs (2 atoms): from 2 s (2×2×2 k-mesh, 142 bands, 100 eV screening cutoff) to 3.7 min (2×2×2 k-mesh, 1,895 bands, 600 eV screening cutoff) on 4 vCPUs (Intel Xeon), summing to 5.8 min.", "r²SCAN single point, 2 runs (2 atoms): 2 s (6×6×6 k-mesh) and 2 s (9×9×9 k-mesh) on 4 vCPUs (Intel Xeon).", "r²SCAN single point with band energies, 3 runs (2 atoms, 6×6×6 k-mesh): from 2 s (bands at 45 k-points) to 2 s (bands at 1 k-point) on 4 vCPUs (Intel Xeon), summing to 6 s.", "r²SCAN+SOC single point with band energies (2 atoms, 6×6×6 k-mesh, with a search for the band edges over many further k-points): 9 s on 4 vCPUs (Intel Xeon).", "r²SCAN+rVV10 single point with band energies (2 atoms, 6×6×6 k-mesh, bands at 1 k-point): 2 s on 4 vCPUs (Intel Xeon).", "Together these used 25 vCPU-minutes."]}}